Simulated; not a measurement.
{"formula": "PdSe2", "space_group": "Pbca", "property": "relaxed structure and ground state", "method": {"name": "r²SCAN+D3", "program": "dft", "in_general": "The crystal is relaxed with density functional theory in a plane-wave PAW code, using r²SCAN+D3, with spin. That is r²SCAN, a meta-GGA functional, with the D3(BJ) correction for dispersion forces. DFT starts from a learned potential's guess (PET-MAD or PET-OMat) where that lies near the starting structure, and from the starting structure too where the guess goes far. A few collinear magnetic orders are tried wherever a moment survives, and the relaxation keeps the starting symmetry unless such an order lowers it. All this is at 0 K, for perfectly ordered crystals, without zero-point energy, spin–orbit coupling or a Hubbard U. D3 adds an attraction between pairs of atoms, whose strength goes by their elements and their numbers of neighbours. It is used with Becke–Johnson damping and without its three-body term. D4 has one, but its pair terms differ too, since they depend on charges and have other fitted numbers. In the binding between layers, chains or molecules, that difference outweighed the triples in about half of 38 crystals that we compared. For some elements the pairs' strength can change abruptly with the number of neighbours, which put steps of up to 75 meV per atom in the energies of their measured crystals as we scaled the cells. Such steps turned up with Cr, Mn, Fe, Co, Ni, Ge, Mo, Tc, Ru, Pd, In, Sn, W, Re, Tl and Pb, though seldom with some of them."}, "notes": ["The dispersion term of r²SCAN+D3 can change abruptly with an atom's number of neighbours. As we scaled measured crystals' cells, this put steps of up to 2 meV per atom in the energies of some with Pd. We didn't check this crystal or its elements' references for such a step. One could make its cell and energy wrong."], "values": {"volume_Å3_per_atom": 21.86, "density_g_per_cm3": 6.69, "formation_energy_eV_per_atom": -0.314, "band_gap_eV": 0.0, "magnetic_order": "none"}, "structure": {"cell": {"a": 5.765, "b": 5.892, "c": 7.722}, "sites": [["Pd", "4a", 0, 0, 0], ["Se", "8c", 0.1115, 0.1185, 0.4066]], "relaxed_in": "r²SCAN+D3", "starting_structure": "a measured one from the Crystallography Open Database", "before_relaxation": {"space_group": "Pbca", "cell": {"a": 5.72, "b": 5.8, "c": 7.67}, "sites": [["Pd", "4a", 0, 0, 0], ["Se", "8c", 0.11, 0.12, 0.41]]}}, "measured": ["Measured at an unlisted temperature: a = 5.720 Å, b = 5.800 Å and c = 7.670 Å (Naturwissenschaften 44, 229, 1957; COD 1539273). The relaxed volume is 3.1% larger. In the measured cell, the relaxed fractional coordinates put every atom within 0.03 Å of its measured place."], "notes_on_the_results": {"notes": ["Relaxed PdSe₂: space group Pbca, 12 atoms in the primitive cell, 21.86 Å³ per atom, 6.69 g/cm³", "Neighbours: Pd has 6 Se (4 at 2.45 and 2 at 3.28 Å) [PdSe₄ square, angles 86 to 94°; 4 more Se at 3.67 to 3.77 Å]. Se has 1 Se at 2.38 Å and 3 Pd (2 at 2.45 and 1 at 3.28 Å).", "The strongest bonds, judged by their lengths, form layers, and the shortest contact between those is Pd–Se at 3.28 Å.", "Formation energy: −0.314 eV per atom, from fcc Pd (space group Fm-3m, ferromagnetic in r²SCAN+D3, unlike the real metal; the moments lower it by about 10 meV per atom) and trigonal Se (space group P3_121).", "Magnetism: no moments. No lower state came from starting with parallel spins.", "Band gap (r²SCAN+D3): none, or under 0.05 eV, as the valence and conduction bands touch or nearly do. They are at most 0.01 eV apart, and the search goes no further. The density of states at the Fermi level, averaged over about 0.1 eV, is 0.03 per eV per atom."]}, "run_times": {"this_calculation": ["r²SCAN+D3 single point, 5 runs (12 atoms): from 10 s (120 k-points, light settings) to 91 s (120 k-points, spin-polarised, light settings) on 4 vCPUs, summing to 3.2 min.", "r²SCAN+D3 relaxation, 2 runs (12 atoms): 16 s (350 k-points, 2 steps) and 55 s (72 k-points, 10 steps) on 16 vCPUs.", "r²SCAN+D3 single point with band energies, 2 runs (12 atoms, 200 k-points): 29 s (bands at 149 k-points) and 48 s (bands at 513 k-points) on 16 vCPUs.", "r²SCAN+D3 single point with band energies, 2 runs (12 atoms, 200 k-points): 24 s (bands at 20 k-points) and 26 s (bands at 26 k-points) on 4 vCPUs (AMD EPYC).", "s-dftd3, D3 dispersion energies at several volumes (12 atoms): 1 s on 4 vCPUs (AMD EPYC).", "Together these used 56 vCPU-minutes."]}}